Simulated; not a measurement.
{"formula": "Ag2InBS4", "space_group": "I-4", "property": "orbital make-up of the electronic states", "method": {"name": "r²SCAN, with Löwdin's projections of the states", "program": "our DFT code", "known_error": "In our tests on 61 crystals, our DFT code and VASP agreed within 0.05 eV on a centre and 1 point on a share nine times in ten, but another choice of orbitals often changes a share by 10 to 60% of itself, and typically moves a centre by 0.1 eV, or by 0.3 for an early metal's d and 0.7 for a metal's p."}, "notes": ["Our DFT code projects the states on free atoms' orbitals, made orthogonal by Löwdin's method, and our own script averages over energy, so counts and shares are approximate.", "A shell's centre is the mean energy of the middle 80% of its filled states, over all its element's atoms, and its marks are the means around their 10% and 90% points. Its count includes its share of the bonds, so a formally empty shell has one too.", "The shares of the highest filled and the lowest empty state are means over any states that are degenerate with them. Those within 0.3 eV can differ, since a flatter band nearby can outweigh that state.", "These states are calculated without spin–orbit coupling, which would split In 5p.", "The remaining notes are on the crystal's structure and ground state.", "r²SCAN puts Cu's and Ag's filled d levels too high, so such a compound's gap is typically 0.6 to 1.1 eV too narrow, and can close."], "caution": "Some of these results are doubtful; see the notes after them.", "structure": {"cell": {"a": 5.657, "c": 10.108}, "sites": [["Ag", "2a", 0, 0, 0], ["Ag", "2c", 0, 0.5, 0.25], ["In", "2b", 0, 0, 0.5], ["B", "2d", 0, 0.5, 0.75], ["S", "8g", 0.1993, 0.2954, 0.6437]], "relaxed_in": "r²SCAN", "starting_structure": "a calculated one, made by putting other elements into a structure from the Materials Project or the Crystallography Open Database and relaxing it with the learned potential PET-OMat"}, "values": {"filled_shells": {"Ag 4d": {"electrons_per_atom": 9.8, "centre_eV": -3.18, "lower_mark_eV": -4.5, "upper_mark_eV": -1.4}, "In 5s": {"electrons_per_atom": 1.0, "centre_eV": -6.77, "lower_mark_eV": -13.4, "upper_mark_eV": -3.1}, "In 5p": {"electrons_per_atom": 1.6, "centre_eV": null, "lower_mark_eV": null, "upper_mark_eV": -1.6}, "B 2p": {"electrons_per_atom": 2.3, "centre_eV": null, "lower_mark_eV": null, "upper_mark_eV": -2.9}, "S 3p": {"electrons_per_atom": 4.6, "centre_eV": -3.36, "lower_mark_eV": -6.4, "upper_mark_eV": -0.7}}, "shares_within_0.3_eV_of_the_valence_band_top_percent": {"S 3p": 68, "Ag 4d": 27, "In 5p": 1, "the rest": 3}, "shares_within_0.3_eV_of_the_conduction_band_bottom_percent": {"In 5s": 20, "S 3p": 15, "Ag 4d": 1, "the rest": 63}, "shares_of_the_highest_filled_state_percent": {"S 3p": 70, "Ag 4d": 26, "In 5p": 1, "the rest": 2}, "shares_of_the_lowest_empty_state_percent": {"In 5s": 21, "S 3p": 9, "Ag 4d": 1, "the rest": 70}}, "ground_state": {"method": "r²SCAN", "program": "our DFT code", "energy_above_hull_meV_per_atom": 23, "magnetic_order": "none"}, "notes_on_the_results": {"notes": ["Part of In 5p lies far down, among the s bands, which pull its lower mark down to −13.9 eV, and can pull its centre too, which comes out at −5.90 eV, so neither is given as a value.", "Part of B 2p lies far down, among the s bands, which pull its lower mark down to −13.2 eV, and can pull its centre too, which comes out at −7.35 eV, so neither is given as a value.", "Energies are from the valence-band top, and states are counted down to −12 eV, or −17 for In 5s, In 5p, B 2p and S 3p. A shell may have gaps between its marks, so its centre is a mean and needn't be a level. Weight in a distant band can pull a mark far out, and the centre too.", "The rest of the states lies in shells that aren't named, such as most elements' outer s, or in no orbital, as between the atoms. At the conduction-band bottom it is so large that the named shells are a poor description. Most metals' empty p shells aren't projected on, so their neighbours' counts and shares take in part of that weight."]}, "run_times": {"this_property": ["Our DFT code, r²SCAN single point with density of states (8 atoms, 5×5×5 k-mesh, 11×11×11 k-mesh for the density of states): 16 s on 16 vCPUs (AMD EPYC)."]}}